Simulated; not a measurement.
{"formula": "Ho3Ag4Sn4", "space_group": "Immm", "property": "electric field gradients and quadrupole couplings", "method": {"name": "r²SCAN", "program": "our DFT code", "known_error": "In our tests on 74 crystals, 83 quadrupole couplings of various elements lay typically 10% from the measured ones, and within 25% four times in five, though small ones can be far off."}, "notes": ["The gradients are for atoms at rest. Vzz is the tensor's principal value of largest size. A site's number counts its element's sites in the structure's order.", "Spin–orbit coupling is left out, which can move the gradients at and beside Sn. In our tests it moved some heavy elements' by next to nothing, and Bi's in Bi₂Se₃ by over half.", "In our tests on five metals of lanthanides with 4f in the core, each relaxed in both codes, our DFT code's and VASP's gradients at atoms other than the lanthanide and Pt differed by up to a quarter, and small ones and their asymmetries by more.", "The remaining notes are on the crystal's structure and ground state.", "Ho is calculated as trivalent, with its 4f electrons held in the core, so their moment and levels are left out. Its PAW file is pslibrary's, regenerated with an added f projector that was set by agreement with VASP.", "r²SCAN puts grey tin, the reference for Sn, about 0.1 eV per atom too far below white tin, the metal (against the real difference in Mehl et al., arXiv:2010.07168). So a metal's formation energy can be about 0.1 eV too high for each Sn atom, as our fit to measured intermetallics also finds, with a wide scatter. That changes its energy above the hull only where elemental Sn is a competing phase.", "The ground state's values with spin–orbit coupling are our DFT code's without it, plus the changes that VASP finds in r²SCAN, since our DFT code can't add it with our PAW files that hold 4f electrons in the core."], "caution": "Some of these results are doubtful; see the notes after them.", "values": {"sites": {"Ho1": {"Vzz_1e21_V_per_m2": null}, "Ho2": {"Vzz_1e21_V_per_m2": null}, "Ag": {"Vzz_1e21_V_per_m2": -3.06, "asymmetry": 0.32, "Vzz_axis": "at 45° to its shortest bond (to Sn)"}, "Sn1": {"Vzz_1e21_V_per_m2": 11.2, "asymmetry": 0.43}, "Sn2": {"Vzz_1e21_V_per_m2": 11.5, "asymmetry": 0.61}}}, "structure": {"cell": {"a": 4.536, "b": 7.322, "c": 15.165}, "sites": [["Ho", "2a", 0, 0, 0], ["Ho", "4j", 0.5, 0, 0.3715], ["Ag", "8l", 0, 0.3013, 0.3281], ["Sn", "4h", 0, 0.1958, 0.5], ["Sn", "4i", 0, 0, 0.2142]], "relaxed_in": "r²SCAN", "starting_structure": "a calculated one from the Materials Project"}, "ground_state": {"method": "r²SCAN", "program": "our DFT code", "energy_above_hull_meV_per_atom": 17, "magnetic_order_without_4f_moments": "none"}, "notes_on_the_results": {"notes": ["In 10²¹ V/m², Vzz comes out as +4.86 (asymmetry 0.82) at Ho1 and +5.07 (asymmetry 0.09) at Ho2. That isn't given as a value, since the 4f electrons are frozen as a round shell, which leaves out their own gradient.", "By Löwdin's projections, Ag's d orbitals hold 9.77 electrons, and dxy + dx²−y² − (dxz + dyz)/2 − dz² is +0.01, with z along the axis of Vzz. These counts move charge from anions to cations, so they compare only between sites with like neighbours, and to about 0.03 electron. A positive imbalance makes Vzz more positive, but uneven p orbitals, which aren't counted, often outweigh it.", "At Sn1 and Sn2, a coarser mesh of k-points may change the gradient by up to a quarter, or by 0.04 × 10²¹ V/m² where it is small.", "Where the asymmetry is near 1, Vzz's sign and axis say little."]}, "run_times": {"this_property": ["Our DFT code, r²SCAN single point with electric field gradients, 2 runs (11 atoms): 11 s (432 k-points) and 23 s (960 k-points) on 16 vCPUs (AMD EPYC).", "Our DFT code, r²SCAN single point (11 atoms, 432 k-points): 20 s on 16 vCPUs (AMD EPYC).", "Together these used 14 vCPU-minutes."]}}